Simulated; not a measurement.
{"defect": "interstitial H", "place": "2.4 Å into the Si from interface 1, Si(111) under Si₃N₄", "stack": "Si₃N₄ on Si(111)", "series": ["interstitial H in a stack of Si₃N₄ on Si(111), by its depth at interface 1, Si(111) under Si₃N₄"], "model": "The clean cell has 280 atoms and is 11.5 × 13.3 Å in the plane. It repeats 15 Å of Si and 12 Å of amorphous Si₃N₄, with no vacuum. In the plane the Si has r²SCAN's lattice constant (a = 5.444 Å). The film is one small network of about 2.8 g/cm³, which stands in for the glass. 15% of its atoms are H, which its band edges and permittivity leave out. The channel's atoms with one, two and three bonds to N number 11, 0 and 0 at interface 1, and 11, 0 and 0 at interface 2. The cell has one twofold N atom and one fourfold N atom. The cell is one of 48 networks that were annealed by switching bonds under a model of springs, with 25 H atoms on chosen sorts of site. The learned potential PET-MAD relaxed the lowest, and r²SCAN chose among eight for a low energy, a clean gap, a small field in the channel and a usual density. The cell was aged until 47 anneals and pushes with PET-MAD proposed nothing that r²SCAN put 0.01 eV lower. r²SCAN then relaxed its atoms and its period. A real interface has many local structures, and this is only one.", "method": "Plane-wave PAW DFT in our DFT code, with waves that fade out about a cutoff of 510 eV and end at 561, the one k-point (¼, ¼, ¼) and 0.01 eV of Gaussian smearing. The meta-GGA r²SCAN and the screened hybrid HSE06 each relaxed all the atoms, at a fixed lattice. The learned potential PET-MAD, which knows no charge, relaxed 56 starts near this site and proposed 20 forms. Rough neutral single points, and then the relaxed states' orbitals, suggested which charges could be stable with the Fermi level between about -0.3 and 1.4 eV on HSE06's scale below. No charge past ±4 was tried, nor past ±2 in a cell that differs from the clean one only by an O atom or an added H. r²SCAN relaxed the likeliest forms, and some that were built by rule, with the charge +1, 0 or −1. In each charge that it held, it also relaxed any new form among the lowest two that another learned potential found from those forms and 32 or more distortions. That search had two rounds, whose starts and forms are counted together, repeats included. The second had more and other distortions, and handed up to twice as many forms to r²SCAN. HSE06 relaxed the lowest of them and further starts, with the charge +1, 0 or −1. Each charge's lowest state was then solved again, in every functional, with a free spin and a search for lower electronic states. A charge counts only if it stays at the defect. Its periodic images are removed by this study's own solution of Komsa and Pasquarello's model, with a Gaussian charge and a fitted dipole between layers of calculated permittivity, lined up at the far atoms. As a check, HSE06 relaxed each state again in a cell of twice the area, without that search. A layer's band edges are calculated apart, in the same functional on a k-mesh, and lined up by the potential at its inner atoms. They are the bulk material's, and lack a thin layer's confinement, though a monolayer's are those of the lone sheet. A crystal's have r²SCAN's shift from spin–orbit coupling, which nothing else has, and a glass's lie in the tails of its bands. No energy has vibrations or temperature.", "known_errors": "Against 10 measured levels of dangling bonds at Si and SiC under SiO₂, HSE06 was 0.58 eV off on average (28% of the gap). That failed our check, as it did no better between like cases than predicting no change. On Si its +1/0 levels were on average 0.31 eV too low (28%), and its 0/−1 levels 0.13 eV too high (12%). On SiC those of a C adatom over a second-layer C, which may not be the measured centre, were 2.01 eV too high (62%). Against 46 measured levels of main-group defects in bulk crystals, placed in the middle of such stacks' channels, HSE06 gave a value for 43, and was 0.13 eV off on average (7% of the gap). That missed our marks, but beat predicting no change between like cases. Against 24 measured levels of transition metals placed likewise, HSE06 was 0.18 eV off on average (13% of the gap). That passed our check. Against 9 measured levels in insulators, which are less surely assigned, HSE06 gave a value for 7, and was 0.54 eV off on average (8% of the insulator's calculated gap), mostly too low. That missed our marks, but beat predicting no change between like cases. Against 36 measured valence offsets at insulators, HSE06 was 0.73 eV off on average (36% of their size), mostly too low. That missed our marks, but beat predicting no change between like cases. HSE06's isotropic hyperfine couplings were a median of 22% from 9 measured ones. That missed our marks, but beat predicting no change between like cases. This stack's HSE06 barrier for holes from Si into amorphous Si₃N₄, as a mean over its interfaces, is 0.50 eV (26%) under the median of 5 laboratories' measurements. This stack's HSE06 barrier for electrons from the valence edge of Si into amorphous Si₃N₄, as a mean over its interfaces, is 0.13 eV (4%) under one laboratory's measurement. At the nitride's K centre (a dangling bond on Si with three N behind it), HSE06 had the neutral's spin on that Si, as measured, at 6 of 6 sites, and the measured negative U at 2 of 6 sites (with no value at 1). The mean of its two levels was 1.22 eV too low (27% of the gap). This is no independent check. A 4×4 k-mesh moved r²SCAN's formation energies of seven defects by up to 0.03 eV (about 1%) in a stack on Si that is 12 Å wide, and a Si vacancy's by 0.18 eV (about 5%) in one of 11 Å. The search for forms had one round unless the method says two, and it can miss a lower one, above all in a glass. After one round, a harder search put some charge over 0.1 eV lower in r²SCAN in 18 of 70 random defects, by 0.55 eV on average (19% of those formation energies) and up to 1.3. After two, a third round did so in 8 of 50 others, by 0.47 eV on average (23% of those formation energies) and up to 1.0. A state with fewer than two unpaired electrons had our DFT code's light search for lower electronic states, and its standard one lowered none of 180 such states. In 139 defects, VASP's r²SCAN levels on the same structures differed by 0.02 eV on average (0.8% of the first layer's HSE06 gap).", "notes": ["At a level outside the gap of Si, one of the two charges would in time give its carrier to those bands. It stays at the defect here, since this thin cell's gap is wider or its own atoms hold it."], "conventions": "Edges, levels and orbitals count from each functional's own valence edge of Si, where that layer comes nearest to the defect. A formation energy has the Fermi level there, and exchanges atoms with H₂ molecules. Atoms keep their numbers in the clean stack. The near atoms' places count from the defect's centre, with z across the layers. Each is at its periodic image nearest that, so a bond may cross the cell's edge. An IAO charge is an atom's charge in our DFT code's intrinsic atomic orbitals. A distortion includes any shift of whole layers against each other, which so small a cell can exaggerate.", "band_edges_eV": {"HSE06": {"Si": {"valence": 0.0, "conduction": 1.13}, "amorphous Si₃N₄": {"valence": -1.48, "conduction": 2.97}}, "HISS": {"Si": {"valence": 0.0, "conduction": 1.41}, "amorphous Si₃N₄": {"valence": -1.76, "conduction": 3.52}}, "TASK": {"Si": {"valence": 0.0, "conduction": 1.0}, "amorphous Si₃N₄": {"valence": -1.37, "conduction": 3.14}}, "r²SCAN": {"Si": {"valence": 0.0, "conduction": 0.76}, "amorphous Si₃N₄": {"valence": -1.15, "conduction": 2.41}}, "G₀W₀ from HSE06, in the bulk crystal, on HSE06's scale, with no like correction to the defect's levels": {"known_error": "G₀W₀'s edges aren't shown to be better than the hybrids'. It has no vertex terms or vibrations, its gap of Si is 1.41 eV, or 26% over the 1.12 measured at room temperature, and a start from r²SCAN made seven crystals' gaps 6 to 15% narrower.", "Si": {"valence": -0.55, "conduction": 0.86}}}, "lowest held charges as the Fermi level rises through the gap of Si": {"HSE06": ["+1"], "HISS": ["+1"], "TASK": ["+1"], "r²SCAN": ["+1"]}, "charge_transition_levels": [{"charges": "+1/0", "eV": {"HSE06": 1.67, "HISS": 1.91, "TASK": 1.38, "r²SCAN": 1.27}, "against Si": {"over the conduction edge": ["HSE06", "HISS", "TASK", "r²SCAN"]}, "in_HSE06": {"both_charges_can_be_the_lowest": false, "mass_weighted_distortion_angstrom_root_u": 4.7, "note": "The two charges differ in their bonds, so the distortion and any relaxation energy include that rebonding, which may have a barrier.", "from the edges of Si, eV": {"over_valence": 1.67, "under_conduction": -0.54}, "from the edges of amorphous Si₃N₄, eV": {"over_valence": 3.14, "under_conduction": 1.3}, "at the fixed atoms of charge 0": {"vertical_level_eV": 0.69, "relaxation_energy_eV": 0.97}, "eV in a cell of twice the area": 1.62}}, {"charges": "+1/−1", "eV": {"HSE06": 1.29, "HISS": 1.59, "TASK": 1.08, "r²SCAN": 1.0}, "against Si": {"over the conduction edge": ["HSE06", "HISS", "TASK", "r²SCAN"]}, "in_HSE06": {"both_charges_can_be_the_lowest": true, "mass_weighted_distortion_angstrom_root_u": 7.6, "note": "The two charges differ in their bonds, so the distortion and any relaxation energy include that rebonding, which may have a barrier.", "from the edges of Si, eV": {"over_valence": 1.29, "under_conduction": -0.17}, "from the edges of amorphous Si₃N₄, eV": {"over_valence": 2.77, "under_conduction": 1.68}, "eV in a cell of twice the area": 1.26}}, {"charges": "0/−1", "eV": {"HSE06": 0.92, "HISS": 1.27, "TASK": 0.78, "r²SCAN": 0.73}, "against Si": {"in the gap": ["HSE06", "HISS", "TASK", "r²SCAN"]}, "in_HSE06": {"both_charges_can_be_the_lowest": false, "mass_weighted_distortion_angstrom_root_u": 5.6, "note": "The two charges differ in their bonds, so the distortion and any relaxation energy include that rebonding, which may have a barrier.", "from the edges of Si, eV": {"over_valence": 0.92, "under_conduction": 0.21}, "from the edges of amorphous Si₃N₄, eV": {"over_valence": 2.39, "under_conduction": 2.05}, "at the fixed atoms of charge −1": {"vertical_level_eV": 0.34, "relaxation_energy_eV": 0.58}, "eV in a cell of twice the area": 0.89}}], "U = E(q+1) + E(q−1) − 2E(q), in eV, by q": {"0": {"HSE06": -0.75, "HISS": -0.63, "TASK": -0.59, "r²SCAN": -0.54}}, "charge_states": [{"charge": "+1", "formation_energy_eV": {"HSE06": -0.32, "HISS": -0.58, "r²SCAN": -0.01}, "in_HSE06": {"net_spin_moment_mu_B": 0, "atoms": [{"atom": "H281", "bonds_angstrom": {"Si86": 1.517}, "iao_charge": -0.12}, {"atom": "Si86", "bonds_angstrom": {"H281": 1.517, "Si77": 2.353, "Si80": 2.355, "Si78": 2.359}, "bond_angles_degrees": [106.3, 106.6, 107.6, 110.4, 112.3, 113.2], "iao_charge": 0.12, "iao_charge_in_the_clean_stack": 0.0}, {"atom": "Si98", "bonds_angstrom": {"N149": 1.918, "Si110": 2.443, "Si119": 2.458, "Si115": 2.469}, "bond_angles_degrees": [84.6, 90.2, 112.4, 116.0, 121.1, 122.6], "iao_charge": 0.23, "iao_charge_in_the_clean_stack": -0.13}], "new_bonds_angstrom": {"Si86–H281": 1.52, "Si98–N149": 1.92}, "broken_bonds_angstrom": {"Si86–Si98": 3.87}, "largest_move_of_a_host_atom_angstrom": {"within 5 Å": 1.48, "beyond": 0.22}, "included_correction_for_periodic_images_eV": 0.04, "near_atoms_angstrom": {"H281": [-0.05, 0.18, -0.09], "Si86": [-0.07, 0.18, -1.61], "Si98": [-0.12, 0.07, 2.26], "Si115": [2.02, -1.13, 1.99], "Si80": [-0.11, -2.08, -2.27], "Si110": [-2.26, -1.08, 1.96], "Si119": [0.12, 2.5, 1.99], "Si78": [1.88, 1.31, -2.3], "Si77": [-1.99, 1.35, -2.29], "Si107": [1.83, -3.14, 0.79], "Si97": [3.7, 0.38, 1.11], "Si102": [-3.9, 0.14, 0.69], "Si95": [1.86, -3.15, -1.55], "Si85": [3.75, 0.25, -1.34], "Si94": [-2.04, -3.17, -1.36], "Si106": [-2.12, -3.26, 1.07], "H150": [-1.61, 0.7, 3.71], "N149": [-0.72, 0.32, 4.07]}}, "change of HSE06's formation energy in a cell of twice the area, eV": 0.03, "higher_forms_without_the_electronic_search": {"r²SCAN": [{"eV_higher": 0.33, "net_spin_moment_mu_B": 0, "new_bonds_angstrom": {"Si98–H281": 1.66, "Si110–H281": 1.69}, "broken_bonds_angstrom": {"Si98–Si110": 3.34}}, {"eV_higher": 0.86, "net_spin_moment_mu_B": 0, "new_bonds_angstrom": {"Si106–H281": 1.59, "Si110–H281": 1.6}, "broken_bonds_angstrom": {"Si106–Si110": 3.14}}, {"eV_higher": 0.99, "net_spin_moment_mu_B": 0, "new_bonds_angstrom": {"Si77–H281": 1.62, "Si86–H281": 1.6}, "broken_bonds_angstrom": {"Si77–Si86": 3.18}}, {"eV_higher": 1.04, "net_spin_moment_mu_B": 0, "new_bonds_angstrom": {"Si80–H281": 1.6, "Si86–H281": 1.6}, "broken_bonds_angstrom": {"Si80–Si86": 3.19}}, {"eV_higher": 1.38, "net_spin_moment_mu_B": 0, "new_bonds_angstrom": {"Si98–H281": 1.51}, "broken_bonds_angstrom": {"Si98–Si115": 3.7}}]}}, {"charge": "0", "formation_energy_eV": {"HSE06": 1.34, "HISS": 1.33, "r²SCAN": 1.26}, "in_HSE06": {"net_spin_moment_mu_B": 1, "atoms": [{"atom": "H281", "bonds_angstrom": {"Si98": 1.576}, "iao_charge": -0.1}, {"atom": "Si86", "bonds_angstrom": {"Si77": 2.316, "Si78": 2.324, "Si80": 2.324}, "bond_angles_degrees": [115.1, 116.9, 117.5], "iao_charge": -0.01, "iao_charge_in_the_clean_stack": 0.0}, {"atom": "Si98", "bonds_angstrom": {"H281": 1.576, "Si115": 2.409, "Si119": 2.448, "Si110": 2.474}, "bond_angles_degrees": [97.5, 98.2, 100.9, 114.6, 117.1, 121.3], "iao_charge": 0.0, "iao_charge_in_the_clean_stack": -0.13}], "new_bonds_angstrom": {"Si98–H281": 1.58}, "broken_bonds_angstrom": {"Si86–Si98": 3.45}, "largest_move_of_a_host_atom_angstrom": {"within 5 Å": 0.62, "beyond": 0.15}, "hirshfeld_spins": {"Si86": 0.33, "Si98": 0.13}, "hyperfine_couplings_MHz": [{"atom": "Si86", "isotope": "Si-29", "isotropic": -173.0, "principal_values": [-274.0, -122.7, -122.3]}, {"atom": "Si98", "isotope": "Si-29", "isotropic": -114.2, "principal_values": [-161.4, -91.1, -90.1]}, {"atom": "H281", "isotope": "H-1", "isotropic": -41.0, "principal_values": [-57.3, -57.0, -8.8]}, {"atom": "Si65", "isotope": "Si-29", "isotropic": -38.5, "principal_values": [-42.9, -37.3, -35.2]}], "localised_orbitals": [{"eV": 0.73, "spin": "up", "filling": 1.0, "share_on_the_near_atoms": 0.63, "largest_shares": {"Si86": 0.27, "H281": 0.11, "Si98": 0.08}}], "included_correction_for_periodic_images_eV": 0.0, "near_atoms_angstrom": {"H281": [0.0, 0.0, 0.0], "Si98": [0.0, 0.05, 1.57], "Si86": [-0.06, 0.19, -1.88], "Si115": [2.06, -1.14, 1.93], "Si80": [-0.1, -2.1, -2.29], "Si110": [-2.19, -1.04, 1.96], "Si119": [0.13, 2.46, 1.97], "Si78": [1.92, 1.33, -2.32], "Si77": [-2.0, 1.37, -2.33], "H150": [-0.91, 0.25, 3.44], "Si107": [1.88, -3.17, 0.77], "Si102": [-3.85, 0.15, 0.7], "Si97": [3.75, 0.38, 1.11], "Si95": [1.88, -3.15, -1.56], "Si94": [-2.03, -3.16, -1.35], "Si106": [-2.1, -3.23, 1.09], "Si85": [3.77, 0.25, -1.34]}}, "change of HSE06's formation energy in a cell of twice the area, eV": -0.01, "higher_forms_without_the_electronic_search": {"HSE06": [{"eV_higher": 0.14, "net_spin_moment_mu_B": 1, "new_bonds_angstrom": {"Si98–H281": 1.53}, "broken_bonds_angstrom": {"Si98–Si115": 3.32}}], "r²SCAN": [{"eV_higher": 0.2, "net_spin_moment_mu_B": 1, "new_bonds_angstrom": {"Si98–H281": 1.52}, "broken_bonds_angstrom": {"Si98–Si115": 3.25}}, {"eV_higher": 0.3, "net_spin_moment_mu_B": 1, "new_bonds_angstrom": {"Si98–H281": 1.56}, "broken_bonds_angstrom": {"Si98–Si119": 2.85}}, {"eV_higher": 0.46, "net_spin_moment_mu_B": 1, "new_bonds_angstrom": {"Si86–H281": 1.59}}, {"eV_higher": 0.56, "net_spin_moment_mu_B": 1, "new_bonds_angstrom": {"Si106–H281": 1.67}}]}}, {"charge": "−1", "formation_energy_eV": {"HSE06": 2.26, "HISS": 2.6, "r²SCAN": 1.99}, "in_HSE06": {"net_spin_moment_mu_B": 0, "atoms": [{"atom": "H281", "bonds_angstrom": {"Si86": 1.641}, "iao_charge": -0.23}], "new_bonds_angstrom": {"Si86–H281": 1.64}, "largest_move_of_a_host_atom_angstrom": {"within 5 Å": 0.36, "beyond": 0.07}, "localised_orbitals": [{"eV": 0.39, "spin": "both", "filling": 1.0, "share_on_the_near_atoms": 0.6, "largest_shares": {"Si80": 0.18, "H281": 0.12, "Si86": 0.07, "Si77": 0.05}}], "included_correction_for_periodic_images_eV": 0.09, "near_atoms_angstrom": {"Si98": [-0.01, 0.07, 1.25], "Si86": [-0.06, 0.49, -1.16], "H281": [-0.08, 2.01, -0.53], "Si80": [-0.11, -1.89, -2.15], "Si115": [2.03, -1.14, 1.86], "Si110": [-2.16, -0.99, 1.9], "Si119": [0.14, 2.43, 1.88], "Si78": [1.88, 1.32, -2.24], "Si77": [-1.98, 1.35, -2.25], "H150": [-0.37, -0.07, 3.37], "Si107": [1.88, -3.18, 0.74], "Si97": [3.75, 0.37, 1.1], "Si102": [-3.87, 0.16, 0.68], "Si95": [1.83, -3.12, -1.58], "Si94": [-2.0, -3.14, -1.35], "Si106": [-2.1, -3.21, 1.08], "Si85": [3.77, 0.26, -1.34]}}, "change of HSE06's formation energy in a cell of twice the area, eV": -0.04, "higher_forms_without_the_electronic_search": {"HSE06": [{"eV_higher": 0.07, "net_spin_moment_mu_B": 0, "new_bonds_angstrom": {"Si98–H281": 1.6}, "broken_bonds_angstrom": {"Si98–Si115": 2.84}}], "r²SCAN": [{"eV_higher": 0.08, "net_spin_moment_mu_B": 0, "new_bonds_angstrom": {"Si98–H281": 1.59}, "broken_bonds_angstrom": {"Si98–Si115": 2.83}}, {"eV_higher": 0.22, "net_spin_moment_mu_B": 0, "new_bonds_angstrom": {"Si110–H281": 1.75}}]}}], "agreement_of_the_functionals": {"formation_energies_of_one_sign": "3 of 3"}, "run_times": ["r²SCAN relaxation in our DFT code, 27 runs (280 to 281 atoms): 68 to 1,056 s each on 16 vCPUs (AMD EPYC, AMD EPYC 9755, Intel Xeon).", "search of the defect's forms with the learned potential PET-MAD, 2 runs (281 atoms): 349 to 394 s each on 16 vCPUs (AMD EPYC, Intel Xeon).", "r²SCAN single point with a search for lower states in our DFT code, 5 runs (280 to 281 atoms): 115 to 493 s each on 16 vCPUs (AMD EPYC, Intel Xeon).", "r²SCAN rough single points on the proposed forms in our DFT code, 6 runs (281 atoms): 63 to 193 s each on 16 vCPUs (AMD EPYC, Intel Xeon).", "relaxations with a learned potential, and not DFT, 6 runs (281 atoms): 7 to 15 s each on one shared H100.", "HSE06 relaxation in our DFT code, 6 runs (280 to 281 atoms): 313 to 3,106 s each on 16 vCPUs (AMD EPYC, Intel Xeon).", "HSE06 single point with a search for lower states in our DFT code (280 atoms): 31 s on one H200.", "HSE06 single point with a search for lower states in our DFT code, 5 runs (281 atoms): 531 to 3,002 s each on 32 vCPUs (AMD EPYC, Intel Xeon).", "HISS single point with a search for lower states in our DFT code, 3 runs (281 atoms): 641 to 1,685 s each on 32 vCPUs (AMD EPYC, Intel Xeon).", "HISS single point with a search for lower states in our DFT code (280 atoms): 64 s on one H200.", "TASK single point with a search for lower states in our DFT code, 4 runs (280 to 281 atoms): 109 to 281 s each on 16 vCPUs (AMD EPYC, Intel Xeon).", "HSE06 relaxation in our DFT code (560 atoms): 37 s on one H200.", "HSE06 relaxation in our DFT code, 3 runs (561 atoms): 37 to 91 s each on one H100."]}